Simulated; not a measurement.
{"formula": "PtSb2", "space_group": "Pa-3", "property": "relaxed structure and ground state", "method": {"name": "r²SCAN+rVV10", "program": "dft", "spin_orbit_shift_from": {"band gap": "r²SCAN+rVV10+SOC", "formation energy": "r²SCAN+rVV10+SOC"}, "in_general": "The crystal is relaxed with density functional theory in a plane-wave PAW code, using r²SCAN+rVV10, with spin. That is r²SCAN, a meta-GGA functional, with the nonlocal rVV10 term for dispersion forces. DFT starts from a learned potential's guess (PET-MAD or PET-OMat) where that lies near the starting structure, and from the starting structure too where the guess goes far. A few collinear magnetic orders are tried wherever a moment survives, and the relaxation keeps the starting symmetry unless such an order lowers it. All this is at 0 K, for perfectly ordered crystals, without zero-point energy, spin–orbit coupling or a Hubbard U."}, "structure": {"cell": {"a": 6.478}, "sites": [["Pt", "4a", 0, 0, 0], ["Sb", "8c", 0.3753, 0.3753, 0.3753]], "relaxed_in": "r²SCAN+rVV10", "starting_structure": "a measured one from the Crystallography Open Database", "before_relaxation": {"space_group": "Pa-3", "cell": {"a": 6.442}, "sites": [["Pt", "4a", 0, 0, 0], ["Sb", "8c", 0.3753, 0.3753, 0.3753]]}}, "values": {"volume_Å3_per_atom": 22.66, "density_g_per_cm3": 10.71, "formation_energy_eV_per_atom": -0.53, "cohesive_energy_eV_per_atom": 4.43, "band_gap_eV": 0.0, "formation_energy_with_spin_orbit_eV_per_atom": -0.517, "band_gap_with_spin_orbit_eV": 0.05, "magnetic_order": "none"}, "measured": ["Measured at an unlisted temperature: a = 6.442 Å (Zeitschrift für anorganische und allgemeine Chemie, 1994; COD 9012348). The relaxed volume is 1.7% larger. In the measured cell, the relaxed fractional coordinates put every atom within 0.01 Å of its measured place."], "notes_on_the_results": {"notes": ["Relaxed PtSb₂: space group Pa-3, 12 atoms in the primitive cell, 22.66 Å³ per atom, 10.71 g/cm³", "Neighbours: Pt has 6 Sb at 2.69 Å [octahedron, angles 85 to 95°]. Sb has 3 Pt at 2.69 Å and 1 Sb at 2.80 Å.", "Formation energy: −0.530 eV per atom, from fcc Pt (space group Fm-3m) and rhombohedral Sb (space group R-3m).", "Magnetism: no moments. No lower state came from starting with parallel spins.", "Band gap (r²SCAN+rVV10): none, or under 0.05 eV, as the valence and conduction bands touch or nearly do. They are at most 0.02 eV apart, and the search goes no further. The density of states at the Fermi level, averaged over about 0.1 eV, is 0.04 per eV per atom.", "Band gap in r²SCAN+rVV10, with spin–orbit coupling: 0.05 eV. Without it there is none, or at most 0.02 eV. The gaps alone don't show whether the coupling has inverted the bands.", "In r²SCAN+rVV10 the coupling raises the formation energy by 0.013 eV per atom, to −0.517."]}, "run_times": {"this_calculation": ["r²SCAN+rVV10 single point, 5 runs (12 atoms): from 11 s (128 k-points, light settings) to 49 s (128 k-points, spin-polarised, light settings) on 4 vCPUs (Intel Xeon), summing to 2.2 min.", "r²SCAN+rVV10 relaxation, 2 runs (12 atoms): 19 s (5×5×5 k-mesh, 5 steps) and 30 s (128 k-points, 4 steps) on 16 vCPUs (Intel Xeon).", "r²SCAN+rVV10 single point with band energies, 3 runs (12 atoms, 250 k-points): from 12 s (bands at 59 k-points) to 44 s (bands at 165 k-points) on 16 vCPUs (Intel Xeon), summing to 74 s.", "r²SCAN+rVV10 single point with band energies (12 atoms, 250 k-points, bands at 17 k-points): 17 s on 4 vCPUs (Intel Xeon).", "r²SCAN+rVV10 single point with density of states (12 atoms, 5×5×5 k-mesh, 10×10×10 k-mesh for the density of states): 19 s on 16 vCPUs (Intel Xeon).", "r²SCAN+rVV10+SOC single point with density of states (12 atoms, 5×5×5 k-mesh, 10×10×10 k-mesh for the density of states): 4.3 min on 16 vCPUs (Intel Xeon).", "r²SCAN+rVV10+SOC single point with band energies, 3 runs (12 atoms, 5×5×5 k-mesh): from 52 s (bands at 10 k-points) to 4.6 min (with a search for the band edges over many further k-points) on 16 vCPUs (Intel Xeon), summing to 7.0 min.", "Together these used 3.8 vCPU-hours."]}}